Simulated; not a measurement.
{"material": "amorphous SiO₂/largely crystalline HfO₂ with an oxide layer of 75% P and 25% Y", "family": "dipole layers between amorphous silica and largely crystalline hafnia", "design": {"dopant": "P", "codopant": "Y", "share": 25}, "added_cations_1e14_per_cm2": {"P": 5.44, "Y": 1.81}, "method": "Learned potentials made this structure. NEP89 quenched the two films, and PET-MAD relaxed them, and then, with every mass set to 25 u, melted the middle of the stack at 5000 K, held it at 3200 K for 4.5 ps, cooled it to 1400 K in 9 ps and then to 100 K, and relaxed it. r²SCAN at 500 eV (PAW, Γ point, dipole correction) then relaxed it for up to 12 steps, towards 0.12 eV/Å. Atoms tagged 0 stayed where the potentials put them, and those tagged 2 moved as one body. The undoped stacks' and crystalline oxides' values were calculated beforehand in the DFT code, with the same PAW files. A threshold shift is the vacuum step of a blank, which is the same stack with a layer of HfO₂, less this stack's. Each film's order is measured by the strongest Bragg peak of its outermost 12 cations, which is 1 in a perfect crystal. With only that many atoms, even a glass has a sizeable peak by chance. They are mostly atoms that are held during the melt, so either film can be less ordered nearer the layer. A cell counts only if a chain of bonds to oxygen joins the silica to the hafnia. By our own rule, a bond is within 1.25 times the sum of two covalent radii, or 3.1 Å for Ag, Cd, Hg, Tl, Pb, Bi and Po. This test wasn't applied to the blank's cells, or to those of the check against measurements. In trials with P alone, no chain of bonds joined the silica to the hafnia in 3 of 16 cells. The shift of such a cell is that of two separate faces with the oxide between them, and not of a bonded gate stack.", "check_against_measurements": "This method missed its check: for six elements, differences between mean shifts were 0.32 V off, where 0.25 was allowed and predicting no change gives 0.44. That supports a large change's direction, and not its size. The other quantities are unchecked. No measured shift was compared for P. Measured with Y alone, in other stacks: −0.14 V for 0.1 nm of its oxide, and −0.22 V for 0.7 nm (Zheng et al., IEEE Transactions on Electron Devices, 2022).", "limits": "There is no silicon channel, gate metal or fixed charge, and the layer was put at the interface by hand. The potentials have no explicit long-range electrostatics. PET-MAD's energies favour large dipoles more than r²SCAN's do, so it probably exaggerates differences between layers. The slab's free faces can set its gap. The melt's height is fixed by an assumed volume for each oxide, which the added thickness mostly repeats.", "zero_of_the_shifts": "The blank only adds HfO₂ to HfO₂, which should shift nothing, yet its vacuum step lies 0.26 ± 0.05 V from that of the stack with no layer, for an unknown cause. So the zero of these shifts is unsure by about that much, and those from the blank were mostly more negative than the measured ones.", "threshold_shift_of_all_cells_V": {"mean": -0.42, "standard_error": 0.111, "cells": 114, "mean_from_the_stack_with_no_layer": -0.139}, "r2SCAN": {"vacuum_step_hafnia_less_silica_eV": -0.695, "slab_gap_eV": 3.562, "highest_filled_state_shares": {"O": 0.94, "Si": 0.0, "Hf": 0.06, "P": 0.0, "Y": 0.0}, "lowest_empty_state_shares": {"O": 0.38, "Si": 0.0, "Hf": 0.61, "P": 0.0, "Y": 0.0}, "threshold_shift_V": -0.854, "largest_force_left_eV_per_angstrom": 0.11, "dopants": {"P": {"effective_coordination_number": 3.86, "oxygen_bond_angstrom": 1.532, "share_of_its_oxygens_on_Si": 0.15, "share_of_its_oxygens_on_Hf": 0.35}, "Y": {"effective_coordination_number": 5.52, "oxygen_bond_angstrom": 2.228, "share_of_its_oxygens_on_Si": 0.08, "share_of_its_oxygens_on_Hf": 0.5}}, "strongest_Bragg_peak_of_the_outermost": {"Hf": 1.0, "Si": 0.69}, "fewest_bonds_to_cut_to_part_the_films": 4, "Si_O_Si_bridges": 45, "oxygens_on_one_Si": 6, "O_O_bonds": 0}, "structure_from_the_learned_potentials": {"cell_angstrom": [10.5, 10.5, 30.0], "elements": "O O Si O O O O O O O Si O O O Si Si O O Si Si O O Si Si O O Si O Si Si O Si Si Si Si Si O Si Si O Si O Si O O O O O Si O O O O O O Si O O O O O O O Si O O Si O O O O O Hf O O Hf O O O O O Hf Hf Hf O Hf O O O O Hf O O O Hf O O Hf Hf O O O O O O O Hf O O O Hf Hf Hf O O O O O O O O Hf O O O Hf Hf Hf O Hf O Hf O O Hf O O O O Hf Hf Hf O O O P O O O O O O O O P P Y P P Y O P O O O O O O O O", "tags": "01011101001011010000100101111100011100000000010100001111011111011111100021121221221111222221221111221121121221112112212122112112122221121122122111111111111111111111111111", "positions_angstrom": [[8.918, 8.432, 8.321], [3.256, 0.338, 12.062], [9.775, 1.052, 7.087], [8.079, 10.287, 10.037], [10.032, 8.279, 10.638], [5.671, 0.626, 10.982], [4.837, 8.443, 7.919], [0.073, 6.815, 12.798], [6.283, 1.078, 8.535], [0.777, 1.049, 6.5], [6.379, 8.142, 12.228], [5.702, 6.305, 5.49], [0.835, 0.164, 10.874], [4.938, 6.674, 9.916], [7.134, 6.383, 6.363], [6.3, 9.652, 15.061], [3.78, 4.45, 5.235], [2.109, 9.531, 5.375], [1.842, 8.138, 6.216], [5.511, 2.351, 7.889], [7.494, 10.374, 15.87], [2.535, 3.349, 7.189], [4.111, 5.93, 5.886], [7.881, 3.922, 10.337], [6.579, 3.515, 7.666], [1.645, 8.753, 12.273], [0.497, 1.351, 9.865], [3.864, 5.114, 11.596], [0.722, 7.67, 11.541], [8.618, 8.743, 9.944], [4.159, 5.885, 7.51], [8.142, 3.76, 7.388], [2.794, 3.078, 8.758], [1.701, 10.375, 12.222], [2.364, 5.184, 10.95], [10.337, 3.702, 11.799], [8.94, 2.442, 6.788], [2.239, 0.499, 6.073], [9.228, 8.556, 6.73], [8.087, 7.658, 5.961], [5.133, 6.892, 8.353], [8.111, 5.044, 6.363], [3.501, 2.99, 5.925], [4.367, 2.756, 8.958], [4.866, 2.257, 6.415], [5.554, 8.653, 16.065], [2.849, 6.98, 5.567], [6.464, 4.672, 10.616], [3.508, 9.333, 8.248], [3.264, 0.193, 7.354], [6.653, 6.576, 7.905], [2.259, 8.384, 7.785], [7.5, 8.086, 10.995], [1.712, 6.66, 10.751], [10.364, 2.502, 10.775], [4.39, 10.156, 11.137], [0.204, 7.961, 6.273], [2.384, 4.428, 9.536], [7.572, 2.338, 10.515], [5.972, 6.565, 12.392], [4.977, 8.8, 11.747], [1.106, 0.52, 13.54], [8.663, 4.085, 8.899], [6.937, 0.935, 10.025], [3.592, 9.788, 9.771], [8.978, 4.497, 11.424], [5.336, 5.712, 11.166], [1.891, 1.862, 9.259], [3.265, 2.008, 15.959], [9.102, 10.183, 6.478], [2.8, 1.732, 5.142], [9.939, 0.973, 8.707], [10.326, 7.969, 24.431], [5.102, 10.381, 21.239], [8.64, 10.381, 21.213], [6.826, 2.721, 24.434], [6.69, 2.158, 19.166], [1.579, 4.015, 24.805], [3.326, 1.246, 23.044], [5.124, 4.979, 21.24], [10.324, 9.221, 22.848], [3.326, 2.72, 24.431], [5.088, 8.318, 17.975], [1.909, 6.261, 18.84], [0.633, 2.795, 19.836], [7.471, 0.844, 17.652], [8.576, 1.576, 24.858], [3.326, 6.497, 23.046], [6.827, 6.496, 23.045], [8.575, 9.264, 24.806], [8.576, 5.384, 23.333], [5.283, 7.847, 21.117], [10.327, 6.499, 23.042], [1.575, 1.574, 24.856], [10.482, 8.724, 20.934], [3.139, 10.13, 16.233], [1.27, 7.754, 17.53], [10.292, 4.319, 20.725], [3.326, 7.97, 24.433], [5.076, 1.574, 24.857], [8.731, 7.956, 20.426], [10.126, 3.134, 13.334], [10.326, 1.247, 23.045], [10.499, 5.888, 19.466], [6.486, 4.874, 18.813], [5.077, 6.824, 24.858], [3.545, 3.822, 20.801], [6.825, 9.22, 22.849], [10.325, 3.971, 22.851], [3.96, 9.804, 19.073], [6.804, 3.666, 20.673], [6.902, 8.93, 20.65], [6.828, 7.969, 24.432], [1.707, 4.954, 21.242], [1.667, 7.778, 20.67], [5.072, 4.015, 24.806], [8.573, 4.016, 24.808], [0.061, 9.632, 16.419], [6.826, 1.247, 23.046], [0.915, 10.49, 20.846], [8.578, 6.824, 24.858], [5.076, 0.134, 23.333], [8.367, 5.207, 21.048], [3.392, 4.828, 19.107], [3.326, 3.97, 22.848], [4.982, 1.07, 19.576], [9.872, 1.279, 20.2], [1.575, 0.134, 23.33], [1.738, 4.928, 17.301], [5.076, 5.384, 23.333], [5.075, 9.264, 24.806], [8.575, 0.135, 23.332], [6.826, 3.969, 22.85], [9.022, 4.407, 17.668], [3.605, 8.675, 20.698], [1.574, 9.265, 24.804], [6.526, 10.088, 18.967], [3.327, 2.282, 19.192], [3.326, 9.219, 22.848], [10.326, 2.72, 24.434], [3.0, 3.503, 17.6], [1.575, 5.385, 23.333], [1.575, 6.824, 24.858], [6.66, 7.662, 18.934], [6.967, 5.038, 16.394], [10.086, 6.594, 14.243], [0.494, 2.836, 15.652], [0.359, 5.181, 14.611], [5.051, 6.34, 17.211], [9.273, 0.781, 18.415], [8.647, 6.57, 14.409], [4.901, 3.866, 17.07], [6.727, 8.965, 13.613], [5.11, 0.413, 14.848], [8.113, 3.966, 16.582], [0.075, 8.146, 16.678], [8.406, 6.373, 18.886], [10.263, 3.746, 14.733], [5.752, 5.058, 17.469], [1.271, 0.68, 15.582], [1.273, 4.42, 11.894], [4.188, 0.727, 16.086], [0.405, 7.549, 15.172], [5.1, 2.505, 21.069], [8.71, 2.768, 20.868], [8.786, 3.999, 15.147], [9.287, 7.571, 17.188], [3.571, 7.418, 19.024], [7.519, 2.601, 16.615], [5.132, 0.944, 17.277]]}, "structure_after_r2SCAN": {"cell_angstrom": [10.5, 10.5, 30.0], "elements": "O O Si O O O O O O O Si O O O Si Si O O Si Si O O Si Si O O Si O Si Si O Si Si Si Si Si O Si Si O Si O Si O O O O O Si O O O O O O Si O O O O O O O Si O O Si O O O O O Hf O O Hf O O O O O Hf Hf Hf O Hf O O O O Hf O O O Hf O O Hf Hf O O O O O O O Hf O O O Hf Hf Hf O O O O O O O O Hf O O O Hf Hf Hf O Hf O Hf O O Hf O O O O Hf Hf Hf O O O P O O O O O O O O P P Y P P Y O P O O O O O O O O", "tags": "01011101001011010000100101111100011100000000010100001111011111011111100021121221221111222221221111221121121221112112212122112112122221121122122111111111111111111111111111", "positions_angstrom": [[8.918, 8.432, 8.321], [3.237, 0.262, 12.078], [9.775, 1.052, 7.087], [8.061, 10.243, 10.05], [9.981, 8.211, 10.674], [5.655, 0.587, 10.979], [4.837, 8.443, 7.919], [0.083, 6.712, 12.817], [6.283, 1.078, 8.535], [0.777, 1.049, 6.5], [6.353, 8.028, 12.122], [5.702, 6.305, 5.49], [0.85, 0.112, 10.834], [4.914, 6.616, 9.899], [7.134, 6.383, 6.363], [6.264, 9.4, 14.921], [3.78, 4.45, 5.235], [2.109, 9.531, 5.375], [1.842, 8.138, 6.216], [5.511, 2.351, 7.889], [7.464, 10.089, 15.723], [2.535, 3.349, 7.189], [4.111, 5.93, 5.886], [7.884, 3.877, 10.337], [6.579, 3.515, 7.666], [1.624, 8.679, 12.25], [0.528, 1.316, 9.844], [3.839, 5.035, 11.563], [0.683, 7.591, 11.56], [8.599, 8.699, 9.935], [4.159, 5.885, 7.51], [8.142, 3.76, 7.388], [2.794, 3.078, 8.758], [1.678, 10.298, 12.203], [2.33, 5.134, 10.95], [10.335, 3.622, 11.787], [8.94, 2.442, 6.788], [2.239, 0.499, 6.073], [9.228, 8.556, 6.73], [8.087, 7.658, 5.961], [5.133, 6.892, 8.353], [8.111, 5.044, 6.363], [3.501, 2.99, 5.925], [4.367, 2.756, 8.958], [4.866, 2.257, 6.415], [5.511, 8.358, 15.867], [2.849, 6.98, 5.567], [6.446, 4.598, 10.57], [3.508, 9.333, 8.248], [3.264, 0.193, 7.354], [6.653, 6.576, 7.905], [2.259, 8.384, 7.785], [7.435, 7.983, 10.863], [1.67, 6.6, 10.742], [10.375, 2.48, 10.708], [4.376, 10.112, 11.142], [0.204, 7.961, 6.273], [2.343, 4.413, 9.518], [7.584, 2.292, 10.512], [5.946, 6.468, 12.336], [4.956, 8.727, 11.69], [1.026, 0.407, 13.506], [8.663, 4.085, 8.899], [6.927, 0.9, 10.03], [3.578, 9.785, 9.765], [8.97, 4.429, 11.443], [5.307, 5.619, 11.122], [1.92, 1.831, 9.239], [3.187, 1.681, 15.774], [9.102, 10.183, 6.478], [2.8, 1.732, 5.142], [9.939, 0.973, 8.707], [10.203, 7.506, 24.212], [4.968, 9.955, 21.017], [8.534, 9.948, 20.992], [6.703, 2.258, 24.215], [6.56, 1.797, 18.96], [1.456, 3.552, 24.587], [3.203, 0.783, 22.825], [5.0, 4.536, 21.026], [10.202, 8.758, 22.629], [3.203, 2.257, 24.213], [4.977, 7.955, 17.755], [1.808, 5.868, 18.795], [0.548, 2.374, 19.654], [7.389, 0.501, 17.512], [8.453, 1.113, 24.639], [3.203, 6.034, 22.827], [6.704, 6.033, 22.827], [8.452, 8.802, 24.587], [8.454, 4.921, 23.114], [5.156, 7.432, 20.909], [10.204, 6.036, 22.823], [1.452, 1.111, 24.637], [10.369, 8.267, 20.708], [3.062, 9.805, 16.004], [1.063, 7.491, 17.648], [10.155, 3.891, 20.507], [3.203, 7.507, 24.214], [4.953, 1.111, 24.638], [8.574, 7.509, 20.321], [10.147, 2.927, 13.264], [10.203, 0.784, 22.826], [10.35, 5.534, 19.343], [6.323, 4.512, 18.613], [4.954, 6.361, 24.639], [3.423, 3.381, 20.582], [6.702, 8.757, 22.63], [10.202, 3.508, 22.632], [3.843, 9.418, 18.842], [6.674, 3.248, 20.474], [6.773, 8.528, 20.453], [6.704, 7.506, 24.214], [1.595, 4.537, 20.994], [1.583, 7.344, 20.567], [4.949, 3.552, 24.587], [8.45, 3.553, 24.589], [-0.032, 9.35, 16.401], [6.703, 0.784, 22.827], [0.829, 10.037, 20.681], [8.456, 6.361, 24.639], [4.953, -0.329, 23.114], [8.22, 4.762, 20.83], [3.323, 4.444, 18.919], [3.203, 3.507, 22.629], [4.852, 0.675, 19.351], [9.793, 0.859, 20.048], [1.452, -0.328, 23.112], [1.629, 4.654, 17.17], [4.953, 4.922, 23.114], [4.952, 8.801, 24.587], [8.452, -0.328, 23.114], [6.703, 3.506, 22.631], [8.906, 3.99, 17.609], [3.498, 8.282, 20.493], [1.451, 8.802, 24.585], [6.422, 9.72, 18.764], [3.221, 1.913, 18.935], [3.203, 8.756, 22.63], [10.203, 2.257, 24.215], [2.89, 3.203, 17.382], [1.452, 4.922, 23.114], [1.452, 6.361, 24.639], [6.527, 7.297, 18.74], [6.917, 4.696, 16.239], [10.072, 6.374, 14.232], [0.517, 2.607, 15.59], [0.353, 4.952, 14.531], [4.961, 6.001, 16.96], [9.189, 0.429, 18.256], [8.631, 6.309, 14.36], [4.786, 3.546, 16.804], [6.784, 8.807, 13.477], [5.056, 0.121, 14.667], [8.038, 3.605, 16.466], [-0.056, 7.872, 16.699], [8.259, 5.987, 18.744], [10.276, 3.513, 14.675], [5.644, 4.715, 17.25], [1.171, 0.393, 15.554], [1.26, 4.354, 11.896], [4.11, 0.409, 15.89], [0.374, 7.267, 15.226], [4.966, 2.066, 20.868], [8.603, 2.332, 20.666], [8.794, 3.725, 15.076], [9.119, 7.306, 17.114], [3.463, 7.036, 18.822], [7.447, 2.243, 16.41], [5.045, 0.597, 17.085]]}, "notes_on_the_results": {"note": "This is one small cell. Its step scatters from cell to cell by 0.6 to 1.2 V, depending on the layer, so only the mean of many is a prediction. A state's shares are as the DFT code divides it among the atoms, and another division would give other shares. In 26 of the 114 cells in the mean, cutting 3 bonds or fewer would part the two films. The other 88 have a mean shift of −0.44 ± 0.13 V."}, "run_times": ["melt and quench of 2 cells with the learned potential PET-MAD, 64 runs (170 atoms): 2,610 to 5,539 s each on 4 vCPUs (AMD EPYC, Intel Xeon).", "r²SCAN relaxation, 128 runs (170 atoms): 126 to 662 s each on 16 vCPUs (AMD EPYC, Intel Xeon).", "HSE06 single point, 3 runs (170 atoms): 481 to 887 s each on 16 vCPUs (AMD EPYC, Intel Xeon)."]}